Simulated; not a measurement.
{"formula": "Ti2Pd3Sb", "space_group": "C2/m", "property": "magnetic ground state among collinear orders", "method": {"name": "r²SCAN", "program": "dft", "known_error": "On metals with no moment on V to Ni or in an f shell in our tests, it told rightly whether a magnet has a net moment or is an antiferromagnet in 4 of 7, gave moments to 7 of 18 that have no magnetic order, and made weak magnets' moments several times too large. Its competing phases and elements may have used any of our builds. Put on one zero, their energies agreed within 0.13 meV per atom in nine of ten, but about one magnetic run in fifty ended in another state."}, "notes": ["The moments are spins alone, and a site's is that within a sphere whose radius is about 0.4 of its atom's shortest bond.", "A label such as Ti1 counts that element's sites, in the structure's order.", "The values with spin–orbit coupling rest on a further run, with no atom moved and the spins started along c. All the others leave it out.", "The polarisation is averaged over about 0.1 eV.", "r²SCAN can give a metal moments that are too large, or that the real one lacks, and can choose the wrong order."], "caution": "Some of these results are doubtful; see the notes after them.", "values": {"magnetic_order": "ferromagnetic", "kind_of_order_is_decided_in_this_method": false, "net_moment_μB_per_formula_unit": 1.49, "magnetisation_T": 0.18, "site_moments_μB": {"Ti1": 0.34, "Ti2": 0.84, "Ti3": 0.51, "Pd1": 0.05, "Pd3": 0.07}, "spin_polarisation_at_fermi_level_percent": 18, "with_spin_orbit": {"sizes_of_spin_moments_μB": {"Ti": {"from": 0.29, "to": 0.8}}, "net_spin_moment_μB_per_formula_unit": 1.36}, "without_it_on_the_same_k_points": {"sizes_of_spin_moments_μB": {"Ti": {"from": 0.29, "to": 0.81}}, "net_spin_moment_μB_per_formula_unit": 1.36}, "list_of_orders": [{"order": "another order (0.5 to 0.8 μB on only 3/4 of the Ti)", "energy_meV_per_magnetic_atom": -0.6}, {"order": "parallel spins", "energy_meV_per_magnetic_atom": 0}, {"order": "spins opposed in all of the Ti2–Ti3 pairs at 3.85 Å and none of the Ti2–Ti2 pairs at 4.05 Å (0.5 to 0.8 μB on only 3/4 of the Ti)", "energy_meV_per_magnetic_atom": 1.5}]}, "structure": {"cell": {"a": 8.772, "b": 4.049, "c": 11.489, "beta": 106.09}, "sites": [["Ti", "2a", 0, 0, 0], ["Ti", "2c", 0, 0, 0.5], ["Ti", "4i", 0.3318, 0, 0.34], ["Pd", "4i", 0.0052, 0, 0.7416], ["Pd", "4i", 0.3297, 0, 0.0819], ["Pd", "4i", 0.338, 0, 0.5742], ["Sb", "4i", 0.3381, 0, 0.8304]], "relaxed_in": "r²SCAN", "starting_structure": "a calculated one from the Alexandria database"}, "ground_state": {"method": "r²SCAN", "program": "dft", "energy_above_hull_meV_per_atom": 112}, "notes_on_the_results": {"notes": ["By their coarse meshes of k-points, the list's energies can be several meV off.", "The magnetic order is undecided, since the lowest states are too close to rank with confidence. One of them has opposed spins and no net moment, and the values are for another.", "No state is clearly lower than this one, of those found from 17 collinear starts. The list's distances and energies, per magnetic atom, are from rougher runs with fewer k-points, on the structure relaxed from parallel spins. With the two compared states relaxed and with the full k-points, the best other state (spins opposed in all of the Ti2–Ti3 pairs at 3.85 Å and none of Ti2–Ti2 at 4.05 Å) lies 0.2 meV per magnetic atom lower. That is so slight that parallel spins are shown by convention. The list leaves out further states, from +17.3 up. The atoms that count as magnetic here are 3/4 of the Ti."]}}